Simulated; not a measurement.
{"formula": "BaY2CuO5", "space_group": "Pnma", "property": "relaxed structure and ground state", "method": {"name": "PBEsol", "program": "dft", "in_general": "The crystal is relaxed with density functional theory in a plane-wave PAW code, using PBEsol, a GGA functional, with spin. DFT starts from a learned potential's guess (PET-MAD or PET-OMat) where that lies near the starting structure, and from the starting structure too where the guess goes far. A few collinear magnetic orders are tried wherever a moment survives, and the relaxation keeps the starting symmetry unless such an order lowers it. All this is at 0 K, for perfectly ordered crystals, without zero-point energy, spin–orbit coupling, a Hubbard U or long-range dispersion forces."}, "values": {"volume_Å3_per_atom": 13.39, "density_g_per_cm3": 6.32, "formation_energy_eV_per_atom": -2.79, "band_gap_eV": 0.78, "least_direct_gap_eV": 0.78, "magnetic_order": "antiferromagnetic", "net_spin_moment_μB_per_formula_unit": 0.0, "largest_atomic_spin_moment_μB": 0.54}, "structure": {"cell": {"a": 12.074, "b": 5.619, "c": 7.103}, "sites": [["Ba", "4c", 0.095, 0.25, 0.0687], ["Y", "4c", 0.2122, 0.25, 0.6143], ["Y", "4c", 0.4255, 0.25, 0.8968], ["Cu", "4c", 0.3396, 0.25, 0.284], ["O", "4c", 0.4003, 0.25, 0.5811], ["O", "8d", 0.067, 0.5067, 0.6648], ["O", "8d", 0.2276, 0.0042, 0.355]], "relaxed_in": "PBEsol", "starting_structure": "a measured one from the Crystallography Open Database", "before_relaxation": {"space_group": "Pnma", "cell": {"a": 12.179, "b": 5.659, "c": 7.132}, "sites": [["Ba", "4c", 0.0952, 0.25, 0.0698], ["Y", "4c", 0.2118, 0.25, 0.6163], ["Y", "4c", 0.4261, 0.25, 0.8958], ["Cu", "4c", 0.3406, 0.25, 0.2873], ["O", "4c", 0.3996, 0.25, 0.5801], ["O", "8d", 0.0675, 0.5072, 0.6655], ["O", "8d", 0.2276, 0.0044, 0.3562]]}}, "measured": ["Measured at 293 K: a = 12.179 Å, b = 5.659 Å and c = 7.132 Å (Hsu et al., Acta Crystallographica B, 1996; COD 2101545). The relaxed volume is 2.0% smaller. In the measured cell, the relaxed fractional coordinates put every atom within 0.03 Å of its measured place."], "notes_on_the_results": {"notes": ["Relaxed BaY₂CuO₅: space group Pnma, 36 atoms in the primitive cell, 13.39 Å³ per atom, 6.32 g/cm³", "Neighbours: Ba has 11 O at 2.58 to 3.23 Å. Y1 has 7 O at 2.28 to 2.34 Å. Y2 has 7 O (1 at 2.26, 2 at 2.28 and 4 at 2.35 Å) and 1 Cu at 2.94 Å. Cu has 5 O (2 at 1.96, 2 at 2.00 and 1 at 2.23 Å) and 2 Y at 2.81 and 2.94 Å [CuO₅ square pyramid]. O1 has 1 Cu at 2.23 Å, 2 Y at 2.26 and 2.28 Å and 3 Ba (1 at 2.58 and 2 at 2.81 Å). O2 and O3 have 1 Cu at 1.96 to 2.00 Å, 3 Y at 2.28 to 2.35 Å and 2 Ba at 2.93 to 3.23 Å. The shortest Ba–Cu distance is 3.26 Å, Y–Y 3.27 Å, Ba–Y 3.52 Å and Ba–Ba 3.76 Å.", "Formation energy: −2.790 eV per atom, from bcc Ba (space group Im-3m), hcp Y (space group P6_3/mmc), fcc Cu (space group Fm-3m) and O₂ molecules.", "Magnetism: antiferromagnetic, with no net moment. Spins are opposed in half of the Cu–Cu pairs at 5.02 Å and in all at 5.62 Å. The spins form alternating (011) layers, 4.4 Å apart. The moments within atomic spheres, whose radii are about 0.4 of each atom's shortest bond and so grow with it, are Cu ±0.54, O2 ±0.09, O3 ±0.09 μB.", "This is the lowest state found from 14 collinear starts. On the structure relaxed from parallel spins, rougher runs with fewer k-points give the states these energies in meV per Cu, by the share of Cu–Cu pairs that are opposed: this order (half at 5.02 Å, half at 5.69 Å, none at 6.06 Å and all at 7.10 Å), −20; half at 5.02 Å, half at 5.69 Å, none at 6.06 Å and none at 7.10 Å, −20; none at 5.02 Å, all at 5.69 Å, all at 6.06 Å and none at 7.10 Å, −17.3; all at 5.02 Å, none at 5.69 Å, all at 6.06 Å and none at 7.10 Å, −14.3; parallel, 0. With the full k-points, and relaxed only where that promised a gain, this state lies 21 meV per Cu below parallel spins. This order promised next to none, so its structure is the one to which the parallel start relaxed. The list leaves out further states, from −13.8 up.", "Band gap (PBEsol): 0.78 eV, direct. That is in the zone of the magnetic cell, which is twice as large as the crystal's primitive cell and folds its bands."]}, "run_times": {"this_calculation": ["The learned potential PET-MAD, first guess at the structure, which DFT may not use (36 atoms): 17 s on 4 vCPUs (AMD EPYC).", "PBEsol single point, 11 runs (36 atoms): from 19 s (24 k-points, light settings) to 57 s (24 k-points, spin-polarised, light settings) on 4 vCPUs, summing to 6.2 min.", "PBEsol single point, 12 runs (spin-polarised): from 18 s (72 atoms, 12 k-points, light settings) to 2.6 min (72 atoms, 16 k-points, light settings) on 16 vCPUs, summing to 8.7 min.", "PBEsol relaxation (36 atoms, 40 k-points, spin-polarised, 6 steps): 36 s on 16 vCPUs (Intel Xeon).", "PBEsol single point with band energies, 3 runs (72 atoms, 48 k-points, spin-polarised): from 55 s (bands at 10 k-points) to 8.3 min (bands at 45 k-points) on 16 vCPUs, summing to 12 min.", "Together these used 6.0 vCPU-hours."]}}